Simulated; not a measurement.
{"formula": "KSrBe2(BO3)2F", "space_group": "P6_3/m", "property": "refractive index and optical absorption", "method": {"name": "r²SCAN by independent particles, moved to HSE06's gap, without excitons, local fields, phonons or spin–orbit coupling", "program": "dft", "known_error": "In our tests on 54 crystals with direct gaps over 1.2 eV, it missed the refractive index measured below the gap by 3% on average, while Abbe numbers were about a quarter too high, and absorption near the edge was often only half the measured."}, "notes": ["The onsets share the error of HSE06's gap. In our tests on 19 crystals other than halides to which it gave over 6 eV, HSE06 missed the measured gap, mostly an edge of absorption, by 0.65 eV on average, and was usually too narrow.", "The remaining notes are on the crystal's structure and ground state.", "The gap in r²SCAN is typically 20 to 30% too narrow, by our tests."], "values": {"refractive_index_at_long_wavelengths": 1.58, "electronic_permittivity": 2.49, "refractive_index_at_589_nm": 1.59, "refractive_index_at_589_nm_by_polarisation": {"across c": 1.6, "along c": 1.56}, "birefringence_at_long_wavelengths": 0.039, "birefringence_at_589_nm": 0.04, "abbe_number": 81, "onset_of_direct_absorption_at_1_per_μm_eV": 7.32, "onset_above_band_gap_eV": 0.58, "onset_of_direct_absorption_at_10_per_μm_eV": 8.7, "direct_absorption_at_589_nm_per_μm": 0, "efficiency_of_an_ideal_solar_cell_0.5_μm_thick_by_direct_absorption_percent": 0.0}, "structure": {"cell": {"a": 4.773, "c": 15.068}, "sites": [["K", "2a", 0, 0, 0.25], ["Sr", "2b", 0, 0, 0], ["Be", "4f", "1/3", "2/3", 0.1385], ["B", "4f", "1/3", "2/3", 0.6121], ["O", "12i", 0.0214, 0.411, 0.6103], ["F", "2c", "1/3", "2/3", 0.25]], "relaxed_in": "r²SCAN", "starting_structure": "a measured one from the Crystallography Open Database"}, "ground_state": {"method": "r²SCAN", "program": "dft", "energy_above_hull_meV_per_atom": 4, "magnetic_order": "none"}, "notes_on_the_results": {"notes": ["Every transition is moved up by 1.24 eV, which makes the least direct gap 6.90 eV, as in HSE06. The band gap in HSE06 is 6.74 eV, and without phonons nothing is absorbed between the two.", "The transition across r²SCAN's least direct gap, at Γ, is forbidden or nearly so: its Kane energy 2|p|²/m is under 0.01 eV. The first transition at that point whose mean Kane energy is 1 eV or more lies 0.63 eV higher.", "Direct absorption that is under 1 per μm, but can still matter in a thick piece, begins at the least direct gap of 6.90 eV.", "Some polarisation reaches 1 per μm at 7.21 eV, and at 8.11 eV all of them do, a spread of 0.90 eV. By axis, it is first reached at 7.21 eV across c and 8.11 eV along c.", "Up to 14 eV, the mean ε₂, smoothed, has peaks of 2.3 at 10.2 eV, 3.0 at 11.5 eV and 2.3 at 13.4 eV."]}, "run_times": {"this_property": ["HSE06 single point with band energies (26 atoms, 32 k-points, bands at 3 k-points): 20 s on 16 vCPUs (AMD EPYC).", "r²SCAN single point with independent-particle optics, 2 runs (26 atoms, 72 k-points): 21 s (1 k-point for the optics, 59 empty bands) and 12 min (83 empty bands) on 4 vCPUs (AMD EPYC).", "Together these used 53 vCPU-minutes."]}}